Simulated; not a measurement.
{"formula": "LiNi4Al3", "space_group": "P4/mmm", "property": "electric field gradients and quadrupole couplings", "method": {"name": "r²SCAN", "program": "our DFT code", "known_error": "In our tests on 74 crystals, 83 quadrupole couplings of various elements lay typically 10% from the measured ones, and within 25% four times in five, though small ones can be far off."}, "notes": ["The gradients are for atoms at rest. Vzz is the tensor's principal value of largest size. A coupling is the size of eQVzz/h, for the isotope's tabulated quadrupole moment Q (Stone, IAEA, INDC(NDS)-0833, 2021). A site's number counts its element's sites in the structure's order."], "caution": "Some of these results are doubtful; see the notes after them.", "structure": {"cell": {"a": 2.842, "c": 11.395}, "sites": [["Li", "1a", 0, 0, 0], ["Ni", "2h", 0.5, 0.5, 0.1244], ["Ni", "2h", 0.5, 0.5, 0.3738], ["Al", "1b", 0, 0, 0.5], ["Al", "2g", 0, 0, 0.2446]], "relaxed_in": "r²SCAN", "starting_structure": "a calculated one from the Alexandria database"}, "values": {"sites": {"Li": {"Vzz_1e21_V_per_m2": 0.01}, "Ni1": {"Vzz_1e21_V_per_m2": 0.12, "asymmetry": 0.0, "isotope": "61Ni", "quadrupole_coupling_size_MHz": 0.451, "highest_NQR_line_MHz": 0.226}, "Ni2": {"Vzz_1e21_V_per_m2": null}, "Al1": {"Vzz_1e21_V_per_m2": 0.02}, "Al2": {"Vzz_1e21_V_per_m2": -0.29, "asymmetry": 0.0, "Vzz_axis": "along c", "isotope": "27Al", "quadrupole_coupling_size_MHz": 1.03, "highest_NQR_line_MHz": 0.31}}}, "ground_state": {"method": "r²SCAN", "program": "our DFT code", "energy_above_hull_meV_per_atom": 39, "magnetic_order": "none"}, "notes_on_the_results": {"notes": ["In 10²¹ V/m², Vzz comes out as −0.03 (asymmetry 0.00) at Ni2. That isn't given as a value, since it changes much with the k-points.", "At Al1, a coarser mesh of k-points changes the gradient by 28%.", "By Löwdin's projections, Al1's p orbital along the axis of Vzz holds 0.83 electrons, and the two across it 0.82 each on average; Al2's p orbital along the axis of Vzz holds 0.91 electrons, and the two across it 0.82 each on average. These counts move charge from anions to cations, so they compare only between sites with like neighbours, and to about 0.03 electron. In our tests an imbalance of under 0.2 electron followed the gradient poorly.", "The gradient at Ni1 is less sure than the known error says. In our repeats of gradients over 0.3 × 10²¹ V/m² that passed our other checks, our DFT code's and VASP's sizes differed by over a quarter at 17 of 48 sites of Ni and 12 of 44 of Ir, against 4% of all others.", "At Li and Ni1, a coarser mesh of k-points may change the gradient by up to a quarter, or by 0.04 × 10²¹ V/m² where it is small.", "At Li the asymmetry comes out as 0.00, and 7Li's coupling and highest NQR line as 0.0068 and 0.0034 MHz. Only Vzz is given as a value, and it shows only that the gradient is near zero, since in a metal so small a one may be mostly the k-mesh's noise.", "At Al1 the asymmetry comes out as 0.00, with Vzz along c, and 27Al's coupling and highest NQR line as 0.08 and 0.024 MHz. Only Vzz is given as a value, and it shows only that the gradient is near zero, since in a metal so small a one may be mostly the k-mesh's noise."]}, "run_times": {"this_property": ["Our DFT code, r²SCAN single point with electric field gradients (8 atoms, 4,000 k-points): 21 s on 16 vCPUs (Intel Xeon).", "Our DFT code, r²SCAN single point with electric field gradients (8 atoms, 1,936 k-points): 28 s on 4 vCPUs (Intel Xeon).", "Our DFT code, r²SCAN single point (8 atoms, 864 k-points): 23 s on 4 vCPUs (Intel Xeon).", "Together these used 9.0 vCPU-minutes."]}}